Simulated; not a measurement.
{"formula": "Ag4HfTe4", "space_group": "I-42m", "property": "second-order optical susceptibility", "method": {"name": "r²SCAN perturbation theory to third order, for the electrons at low frequency with the ions held, on the structure from r²SCAN+rVV10", "program": "The DFT code, with our own scripts for the figures over directions", "known_error": "In our tests on 17 crystals with gaps over 1.5 eV in r²SCAN, a main entry was typically 15% from the one measured with infrared light and at worst 3 times it, in NaNO₂, and small entries were far rougher."}, "notes": ["The response has local fields but no excitons, and keeps r²SCAN's own gap, which is about 1.9 eV on its k-mesh, though a mesh can miss the band edges.", "d is half of χ⁽²⁾, in Voigt's notation with x, y and z along a, b and c. Symmetry, and Kleinman's at low frequency, gives the entries that aren't listed, and all change sign in the inverted crystal.", "A powder's d is Kurtz and Perry's root mean square over orientations, which ignores phase matching. The largest d is a size, without its sign.", "A direction in square brackets is a lattice vector's.", "The values leave out spin–orbit coupling.", "The remaining notes are on the crystal's structure and ground state.", "r²SCAN+rVV10 puts Cu's and Ag's filled d levels too high, so such a compound's gap is typically 0.6 to 1.1 eV too narrow, and can close.", "With spin–orbit coupling a gap in r²SCAN+rVV10 is usually too narrow, so it needn't be nearer the real one than the gap without."], "values": {"powder_d_pm_per_V": 15.9, "largest_d_with_pump_and_harmonic_polarised_alike_pm_per_V": 21.8, "light_polarised_for_that_d": "along [221]", "d_pm_per_V": {"d14": 18.8}, "refractive_indices_for_light_polarised": {"across c": 2.801, "along c": 2.802}, "miller_ratio_pm_per_V": 0.05}, "structure": {"cell": {"a": 6.438, "c": 12.875}, "sites": [["Ag", "4c", 0, 0.5, 0], ["Ag", "4e", 0, 0, 0.2443], ["Hf", "2a", 0, 0, 0], ["Te", "8i", 0.2494, 0.2494, 0.1236]], "relaxed_in": "r²SCAN+rVV10", "starting_structure": "a calculated one from the Alexandria database"}, "ground_state": {"method": "r²SCAN+rVV10", "program": "dft", "energy_above_hull_meV_per_atom": 60, "magnetic_order": "none"}, "notes_on_the_results": {"notes": ["Miller's ratio is the powder's d over the cube of the mean linear susceptibility. The run bounds its own numerical error at 0.02 pm/V in an entry of d."]}, "run_times": {"this_property": ["r²SCAN DFPT Raman tensors and χ⁽²⁾ with their ground state (9 atoms, 4×4×4 k-mesh, 6×6×6 k-mesh for the density and further k-points of its own for the field's response): 3.2 min on 16 vCPUs (Intel Xeon)."]}}